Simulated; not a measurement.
{"formula": "KNa2PuO5", "space_group": "Immm", "property": "relaxed structure and formation energy", "method": {"name": "r²SCAN", "program": "dft", "known_error": "On compounds of Pa to Cm in our tests, with or without rVV10, it missed over 50 measured formation enthalpies by 0.07 to 0.08 eV per atom and 147 volumes by 2.2% on average."}, "notes": ["A learned potential took the relaxation's first steps, and DFT finished it. No distortion of lower symmetry was looked for, except any that an order of spins or orbitals brings, so the crystal may be unstable against one.", "The values with spin–orbit coupling rest on a further run, with no atom moved and the spins started along c. All the others leave it out. With Pa to Cm we haven't tested the coupling's effect on the formation energy against measurement, and it can differ much between functionals and between programs.", "The hull is built from a list of measured and predicted phases of these elements, in the same method. Most of those were relaxed by a learned potential and then loosely by DFT, which in a few left the potential's cell as it was.", "In our tests the cohesive energies of Th to Cm missed by up to 1 eV per atom.", "The density takes Pu's mass number as 244.", "A label such as O1 counts that element's sites, in the structure's order.", "The formation energy is relative to bcc K, bcc Na, distorted δ-Pu (not its usual form, antiferromagnetic in r²SCAN, unlike the real metal) and O₂ molecules.", "Our list of phases has no other structure of this formula, so none was compared.", "A partly filled 5f shell has several states in r²SCAN, and a calculation can end in one that is up to 0.1 eV per atom above the lowest, with another gap and another ranking of the magnetic orders.", "The moments on plutonium are the spins alone, without the orbital moment, which opposes the spin and is usually as large or larger. The real moments on plutonium, and their order, may be quite different, or they may vanish.", "Plutonium has no stable isotope, so this crystal is radioactive.", "Its gap is called direct or indirect in the zone of the magnetic cell, which is twice as large as the crystal's primitive cell and folds its bands. r²SCAN puts the filled 5f levels of plutonium too high and the empty ones too low, so the real gap may be much wider than r²SCAN's, as it was by 1.5 to 2 eV in our tests of three dioxides.", "With spin–orbit coupling a gap in r²SCAN is usually too narrow, so it needn't be nearer the real one than the gap without.", "r²SCAN can choose the wrong magnetic order, or give one to a crystal that really has none."], "values": {"formation_energy_eV_per_atom": -2.243, "energy_above_hull_meV_per_atom": 23, "cohesive_energy_eV_per_atom": 4.52, "band_gap_eV": 1.97, "gap_is_direct": false, "least_direct_gap_eV": 2.0, "density_g_per_cm3": 4.94, "volume_Å3_per_atom": 15.28, "magnetic_order": "antiferromagnetic", "kind_of_order_is_decided_in_this_method": true, "net_moment_μB_per_formula_unit": 0.0, "formation_energy_with_spin_orbit_eV_per_atom": -2.31, "band_gap_with_spin_orbit_eV": 1.45, "dimensions_of_bonding": 3, "is_polar": false, "nearest_neighbours_Å": {"Pu–O": 1.92, "Na–O": 2.29, "K–O": 2.96}, "neighbours": {"K": "10 O (2 at 2.96 and 8 at 3.02 Å)", "Na": "7 O (2 at 2.29, 1 at 2.41 and 4 at 2.73 Å)", "Pu": "6 O (4 at 1.92 and 2 at 2.15 Å) [PuO₆ octahedron, uneven bonds]", "O1": "2 Pu at 2.15 Å (180° apart), 2 Na at 2.41 Å and 2 K at 2.96 Å", "O2": "1 Pu at 1.92 Å, 3 Na (1 at 2.29 and 2 at 2.73 Å) and 2 K at 3.02 Å"}, "shortest_distances_of_other_pairs_Å": {"Na–Pu": 3.23, "K–Pu": 3.66, "K–Na": 3.69, "Na–Na": 3.7}, "lowest_mixture_of_other_formulas": [{"formula": "Na5PuO6", "space_group": "C2/m", "share_of_atoms": 0.476, "formation_energy_eV_per_atom": -2.166, "structure_is_by_analogy": true}, {"formula": "K4NaPu3O12", "space_group": "Im-3m", "share_of_atoms": 0.476, "formation_energy_eV_per_atom": -2.5, "structure_is_from": "Alexandria"}, {"formula": "KO2", "space_group": "P2_1/c", "share_of_atoms": 0.048, "formation_energy_eV_per_atom": -0.941, "structure_is_from": "the Materials Project"}], "energy_above_that_mixture_meV_per_atom": 23}, "structure": {"cell": {"a": 4.301, "b": 5.913, "c": 10.816}, "sites": [["K", "2a", 0, 0, 0], ["Na", "4j", 0.5, 0, 0.2775], ["Pu", "2c", 0.5, 0.5, 0], ["O", "2d", 0.5, 0, 0.5], ["O", "8l", 0, 0.2262, 0.3728]], "relaxed_in": "r²SCAN", "before_relaxation": {"source": "a calculated one from the Alexandria database", "space_group": "Immm", "cell": {"a": 4.325, "b": 6.02, "c": 11.015}, "sites": [["K", "2a", 0, 0, 0], ["Na", "4j", 0.5, 0, 0.2764], ["Pu", "2c", 0.5, 0.5, 0], ["O", "2d", 0.5, 0, 0.5], ["O", "8l", 0, 0.2255, 0.3734]]}}, "notes_on_the_results": {"notes": ["Through its 7 O, Na shares faces with 2 Pu, edges with 6 Na, and corners with 1 Na and 2 Pu. Through its 6 O, Pu shares faces with 4 Na, and corners with 4 Na and 2 Pu (Pu–O–Pu 180°). That count leaves out K."]}, "run_times": {"relaxation_and_ground_state": ["The learned potential PET-OMat, first guess at the structure, which DFT may not use (9 atoms): 7 s on 4 vCPUs (AMD EPYC).", "r²SCAN single point, 10 runs: from 8 s (9 atoms, 80 k-points, light settings) to 55 s (18 atoms, 48 k-points, spin-polarised, light settings) on 4 vCPUs (Intel Xeon), summing to 5.6 min.", "r²SCAN single point, 6 runs (spin-polarised): from 9 s (9 atoms, 72 k-points) to 27 s (18 atoms, 216 k-points) on 16 vCPUs, summing to 2.2 min.", "r²SCAN relaxation (9 atoms, 72 k-points, spin-polarised, 7 steps): 48 s on 4 vCPUs (Intel Xeon).", "r²SCAN single point with band energies, 2 runs (18 atoms, 216 k-points, spin-polarised): 44 s (bands at 77 k-points) and 64 s (bands at 38 k-points) on 16 vCPUs (Intel Xeon).", "r²SCAN single point with band energies (18 atoms, 3×3×3 k-mesh, bands at 10 k-points, spin-polarised): 43 s on 4 vCPUs (Intel Xeon).", "r²SCAN+SOC single point with band energies, 2 runs (18 atoms, 3×3×3 k-mesh): 95 s (bands at 10 k-points) and 7.0 min (with a search for the band edges over many further k-points) on 16 vCPUs (Intel Xeon).", "Together these used 3.8 vCPU-hours."]}}